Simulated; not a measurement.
{"formula": "Ba5InGe2", "space_group": "I4/mcm", "property": "magnetic ground state among collinear orders", "method": {"name": "r²SCAN", "program": "dft", "known_error": "On metals with no moment on V to Ni or in an f shell in our tests, it told rightly whether a magnet has a net moment or is an antiferromagnet in 4 of 7, gave moments to 7 of 18 that have no magnetic order, and made weak magnets' moments several times too large. Its competing phases and elements may have used any of our builds. Put on one zero, their energies agreed within 0.13 meV per atom in nine of ten, but about one magnetic run in fifty ended in another state."}, "notes": ["The moments are spins alone, and a site's is that within a sphere whose radius is about 0.4 of its atom's shortest bond."], "caution": "Some of these results are doubtful; see the notes after them.", "structure": {"cell": {"a": 8.718, "c": 17.383}, "sites": [["Ba", "4c", 0, 0, 0], ["Ba", "16l", 0.1758, 0.6758, 0.1346], ["In", "4a", 0, 0, 0.25], ["Ge", "8h", 0.3931, 0.8931, 0]], "relaxed_in": "r²SCAN", "starting_structure": "a calculated one from the Alexandria database"}, "values": {"magnetic_order": "ferromagnetic", "kind_of_order_is_decided_in_this_method": true, "net_moment_μB_per_formula_unit": 0.83, "magnetisation_T": 0.029, "site_moments_μB": {"In": 0.46}, "spin_polarisation_at_fermi_level_percent": -63, "list_of_orders": [{"order": "parallel spins", "energy_meV_per_magnetic_atom": 0}, {"order": "spins opposed in none of the In–In pairs at 6.16 Å and all at 8.69 Å", "energy_meV_per_magnetic_atom": 4.1}, {"order": "spins opposed in half of the In–In pairs at 6.16 Å and half at 8.69 Å", "energy_meV_per_magnetic_atom": 41}, {"order": "spins opposed in 1/4 of the In–In pairs at 6.16 Å and all at 8.69 Å", "energy_meV_per_magnetic_atom": 54}]}, "ground_state": {"method": "r²SCAN", "program": "dft", "energy_above_hull_meV_per_atom": 32}, "notes_on_the_results": {"notes": ["By their coarse meshes of k-points, the list's energies can be several meV off.", "The polarisation is averaged over about 0.1 eV, and is negative since it favours the minority spin.", "DFT often gives a metal weak moments that the real one lacks, so this one's may not be real.", "This is the lowest state found from nine collinear starts. The list's distances and energies, per In, are from rougher runs with fewer k-points, on the structure relaxed from parallel spins. With the full k-points, and relaxed only where that promised a gain, the best other state lies 5.9 meV per In higher. The list leaves out further states, from +74 up."]}}